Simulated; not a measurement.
{"formula": "Na2Pb3ZrTe6", "space_group": "C2/m", "property": "Bader charges", "method": {"name": "r²SCAN+rVV10, with Bader's analysis of the density", "program": "our DFT code", "known_error": "In our tests on over 100 crystals, our DFT code's and VASP's mean charges of an element differed by 0.01 e in the median, and by about 0.3 e at most, in perchlorates, where our DFT code's match a calculation with all the electrons."}, "notes": ["A Bader charge is not an oxidation state: in a salt it's usually smaller, and in an alloy it also counts how the atoms share the space.", "Our own script averages the atoms' charges, and gives any maximum of the density on a bond between two like atoms of a non-metal or metalloid to those atoms.", "The values leave out spin–orbit coupling.", "The remaining notes are on the crystal's structure and ground state.", "The ground state's two gaps alone don't show whether spin–orbit coupling has inverted the bands.", "Without spin–orbit coupling, the gap in r²SCAN+rVV10 of a compound of Pb, Bi or Po can be far wider than the real one, as it is in PbTe and Bi₂Te₃.", "With spin–orbit coupling a gap in r²SCAN+rVV10 is usually too narrow, unless the bands are inverted, so it needn't be nearer the real one than the gap without."], "values": {"mean_charges_e": {"Na": 0.84, "Pb": 0.79, "Zr": 1.83, "Te": -0.98}, "mean_basin_volumes_Å3": {"Na": 9.9, "Pb": 27.6, "Zr": 15.8, "Te": 44.0}}, "structure": {"cell": {"a": 7.799, "b": 13.429, "c": 7.739, "beta": 109.26}, "sites": [["Na", "4g", 0, 0.1674, 0], ["Pb", "2c", 0, 0, 0.5], ["Pb", "4h", 0, 0.3356, 0.5], ["Zr", "2b", 0, 0.5, 0], ["Te", "4i", 0.2679, 0, 0.2389], ["Te", "8j", 0.2323, 0.3457, 0.2292]], "relaxed_in": "r²SCAN+rVV10", "starting_structure": "a calculated one from the Alexandria database"}, "ground_state": {"method": "r²SCAN+rVV10", "program": "our DFT code", "energy_above_hull_meV_per_atom": 25, "magnetic_order": "none"}, "run_times": {"this_property": ["Our DFT code, r²SCAN+rVV10 single point with Bader charges (12 atoms, 5×5×5 k-mesh): 14 s on 16 vCPUs (Intel Xeon)."]}}